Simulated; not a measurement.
{"molecule": "GeH2(AsH3)", "what": "The cross section and rate for the ionisation of (arsine)dihydridogermanium by electrons, with its polarisability, in the gas", "formula": "H5AsGe", "ligands": {"AsH3": "arsine"}, "about": "Each species is calculated as one molecule in vacuum, in its lowest form found. Molecules are chosen to fill series, and some have never been made.", "series": ["The ions of MH2(AsH3), in the gas", "The ions of GeH2L (L neutral), in the gas"], "method": {"structure": "The lowest form found of the neutral, a singlet, from starts that the learned potential OrbMol-v2 proposed. It was relaxed in ωB97X-D3(BJ), in PySCF.", "cross_section": "The binary-encounter-Bethe (BEB) model of Kim and Rudd (Phys. Rev. A 50, 3954), a formula with no fitted constant, on the binding and kinetic energies of Hartree–Fock orbitals from PySCF 2.15.1. Those are in def2-TZVP. The level with the largest share (96%) of the orbital that ωB97X-D3(BJ)'s ion lacks is moved to ωB97M-V's vertical ionisation energy, as is any that lies above that, and the others keep Hartree–Fock's energies, which are often too deep. The rates depend strongly on those levels, so they're rougher than the peak. It's the total over all the ions that a collision gives, but leaves out excitation followed by autoionisation. Orbitals of like energies are listed together. Atoms beyond Ne have that basis uncontracted, and SBKJC core potentials, after Huo and Kim (Chem. Phys. Lett. 319, 576). Ionisation from those cores is left out.", "on_G₀W₀'s_levels": "The same sum, on ωB97X-D3(BJ)'s orbitals in that basis, with their binding energies from PySCF's G₀W₀ (density-fitted, by analytic continuation), and with no level moved. Each estimates a band of the photoelectron spectrum, without spin–orbit coupling, though beyond about 20 eV a real band often breaks up into satellites. Levels that DFT puts deeper than 40 eV only keep DFT's energies, and are marked so. A level's make-up is Löwdin's, in the free atoms' orbitals.", "dipole_and_polarisability": "ωB97M-V without its VV10 term, in PySCF, with all electrons in x2c-TZVPPall and diffuse functions. The polarisability is the electronic part alone, from the dipole in small static fields."}, "checks_against_measurements": ["On 13 measured peak cross sections of main-group molecules (etchants, CO2 and halides of Si, Ga, Ge and Sn), BEB on Hartree–Fock's levels is off by a mean of 1.54 Å² (20.6%), and it misses the limits that were set beforehand (20% in values, 50% in their differences, and 85% of those with the right sign). Its mean signed error is -9.8%, and its largest is 3.71 Å². Its differences between related molecules are 38% off, and 10 of the 11 that are clearly not zero have the right sign. On those 13, BEB on G₀W₀'s levels is off by 22.7%, and misses the limits too. On 7 more (alcohols, oxides of nitrogen and C2H2), which are too few to judge, the two are off by 12.5% and 20.6%, or 16.1% and 19.5% with a rough value for SiMe4.", "The rates, and the cross sections away from the peak, aren't checked.", "On 240 measured photoelectron bands up to 20 eV, of 50 small closed-shell molecules with no metal (matched in order), G₀W₀ is off by a mean of 0.24 eV (1.6%) and at most 1.0 eV, which passes the limit of 3% that was set beforehand. On 58 measured first bands of closed shells, many with heavy atoms, G₀W₀ is off by a mean of 0.15 eV (1.3%) and at most 0.5 eV, which passes the limit of 3% that was set beforehand. Radicals' aren't checked.", "On 16 measured polarisabilities (of hydrides, halides, three metallocenes and OsO4), ωB97M-V is off by a mean of 0.31 Å³ (3.6%), which passes the limit of 6% that was set beforehand, as do its trends. It had no case like this one, so this counts as unchecked."], "vertical_ionisation_energy_eV": {"ωB97M-V": 8.3, "PBE0-D3(BJ)": 8.23, "r²SCAN-D4": 8.24, "B2GP-PLYP-D3(BJ)": 8.25, "CCSD(T)": 8.34}, "Hartree–Fock_orbitals_[binding_eV,kinetic_eV,electrons]": [[8.3, 11.1, 2, "moved to the ionisation energy"], [11.3, 13.8, 4], [14.9, 14.8, 4], [18.4, 9.0, 2], [24.4, 9.5, 2]], "BEB_cross_section_Å²": {"10 eV": 0.613, "12 eV": 1.47, "15 eV": 3.09, "20 eV": 5.66, "30 eV": 8.64, "50 eV": 10.2, "70 eV": 9.98, "100 eV": 9.07, "200 eV": 6.53, "500 eV": 3.55, "1000 eV": 2.09}, "its_peak": {"eV": 54, "Å²": 10.2}, "BEB_rate_coefficient_for_Maxwellian_electrons_m³_per_s": {"kT = 2 eV": {"value": 7.5e-16, "with_the_methods'_highest_and_lowest_ionisation_energies": [7.4e-16, 7.8e-16]}, "kT = 3 eV": {"value": 4.5e-15, "with_the_methods'_highest_and_lowest_ionisation_energies": [4.4e-15, 4.6e-15]}, "kT = 5 eV": {"value": 2.3e-14, "with_the_methods'_highest_and_lowest_ionisation_energies": [2.2e-14, 2.3e-14]}, "kT = 10 eV": {"value": 9.3e-14, "with_the_methods'_highest_and_lowest_ionisation_energies": [9.3e-14, 9.4e-14]}}, "on_G₀W₀'s_levels": {"G₀W₀_levels_[binding_eV,kinetic_eV,electrons,make-up]": [[8.3, 11.4, 2, "59% Ge 4p, 23% Ge 4s"], [10.8, 13.5, 2, "60% H 1s, 38% Ge 4p"], [11.1, 14.3, 2, "46% As 4p, 22% H 1s"], [14.3, 14.8, 4, "50% H 1s, 46% As 4p"], [16.7, 9.0, 2, "50% Ge 4s, 31% H 1s"], [21.9, 9.5, 2, "60% As 4s, 32% H 1s"]], "BEB_cross_section_Å²": {"10 eV": 0.58, "12 eV": 1.56, "15 eV": 3.33, "20 eV": 6.13, "30 eV": 9.31, "50 eV": 10.9, "70 eV": 10.6, "100 eV": 9.59, "200 eV": 6.87, "500 eV": 3.72, "1000 eV": 2.18}, "its_peak": {"eV": 53, "Å²": 10.9}, "BEB_rate_coefficient_for_Maxwellian_electrons_m³_per_s": {"kT = 2 eV": 7.8e-16, "kT = 3 eV": 4.8e-15, "kT = 5 eV": 2.4e-14, "kT = 10 eV": 1e-13}, "agreement": "Its first level, at 8.35 eV, is 1% above ωB97M-V's vertical ionisation energy. Its peak is 6% above that on Hartree–Fock's levels, and its rate at kT = 3 eV is 5% above theirs."}, "in_ωB97M-V": {"dipole_moment_D": 3.17, "mean_polarisability_Å³": 11.4}, "atoms_in_ωB97X-D3(BJ)_Å": "Ge 0.000 0.000 0.000; H 0.282 -0.486 1.486; H 0.257 1.523 0.372; As 2.501 -0.094 -0.228; H 3.452 0.468 0.793; H 3.101 0.537 -1.452; H 3.119 -1.457 -0.369", "run_times": ["ωB97X-D3(BJ) relaxations of a neutral species, with its vibrations, and its single points in four functionals and with spin–orbit coupling, and its ions at that structure, its Hartree–Fock orbitals and its dipole in small fields, in PySCF (7 atoms): 203 s on 4 vCPUs (Intel Xeon).", "ωB97X-D3(BJ) single points of a neutral and its cation, with the neutral's Hartree–Fock orbitals and G0W0 levels, in PySCF (7 atoms): 29 s on 4 vCPUs (Intel Xeon)."]}